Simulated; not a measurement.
{"material": "amorphous SiO₂/largely crystalline HfO₂ with an oxide layer of 50% Sn and 50% Sr", "family": "dipole layers between amorphous silica and largely crystalline hafnia", "design": {"dopant": "Sr", "codopant": "Sn", "share": 50}, "added_cations_1e14_per_cm2": {"Sn": 3.63, "Sr": 3.63}, "method": "Learned potentials made this structure. NEP89 quenched the two films, and PET-MAD relaxed them, and then, with every mass set to 25 u, melted the middle of the stack at 5000 K, held it at 3200 K for 4.5 ps, cooled it to 1400 K in 9 ps and then to 100 K, and relaxed it. r²SCAN at 500 eV (PAW, Γ point, dipole correction) then relaxed it for up to 12 steps, towards 0.12 eV/Å. Atoms tagged 0 stayed where the potentials put them, and those tagged 2 moved as one body. The undoped stacks' and crystalline oxides' values were calculated beforehand in the DFT code, with the same PAW files. A threshold shift is the vacuum step of a blank, which is the same stack with a layer of HfO₂, less this stack's.", "check_against_measurements": "This method missed its check: for six elements, differences between mean shifts were 0.32 V off, where 0.25 was allowed and predicting no change gives 0.44. That supports a large change's direction, and not its size. The other quantities are unchecked. No measured shift was compared for Sn. Measured with Sr alone, in other stacks: the most negative of five caps of unknown dose (Kirsch et al., Applied Physics Letters, 2008), whose shifts were 0.25 to 0.6 V in size (Sivasubramani et al., VLSI Symposium 2007).", "limits": "There is no silicon channel, gate metal or fixed charge, and the layer was put at the interface by hand. The potentials have no explicit long-range electrostatics. PET-MAD's energies favour large dipoles more than r²SCAN's do, so it probably exaggerates differences between layers. The slab's free faces can set its gap. The melt's height is fixed by an assumed volume for each oxide, which the added thickness mostly repeats.", "note": "This is one small glass. Its step scatters from glass to glass by 0.6 to 1.2 V, depending on the layer, so only the mean of many is a prediction. A state's shares are as the DFT code divides it among the atoms, and another division would give other shares.", "zero_of_the_shifts": "The blank only adds HfO₂ to HfO₂, which should shift nothing, yet its vacuum step lies 0.26 ± 0.05 V from that of the stack with no layer, for an unknown cause. So the zero of these shifts is unsure by about that much, and those from the blank were mostly more negative than the measured ones.", "threshold_shift_of_all_cells_V": {"mean": -0.624, "standard_error": 0.077, "cells": 123, "mean_from_the_stack_with_no_layer": -0.378}, "r2SCAN": {"vacuum_step_hafnia_less_silica_eV": -1.514, "slab_gap_eV": 2.759, "highest_filled_state_shares": {"O": 0.95, "Si": 0.04, "Hf": 0.0, "Sr": 0.01, "Sn": 0.0}, "lowest_empty_state_shares": {"O": 0.59, "Si": 0.04, "Hf": 0.04, "Sr": 0.02, "Sn": 0.31}, "threshold_shift_V": 0.412, "largest_force_left_eV_per_angstrom": 0.041, "dopants": {"Sn": {"effective_coordination_number": 4.84, "oxygen_bond_angstrom": 2.028, "share_of_its_oxygens_on_Si": 0.53, "share_of_its_oxygens_on_Hf": 0.47}, "Sr": {"effective_coordination_number": 5.51, "oxygen_bond_angstrom": 2.51, "share_of_its_oxygens_on_Si": 0.62, "share_of_its_oxygens_on_Hf": 0.48}}, "Si_O_Si_bridges": 39, "oxygens_on_one_Si": 18, "O_O_bonds": 0}, "structure_from_the_learned_potentials": {"cell_angstrom": [10.5, 10.5, 29.0], "elements": "O Si O Si O O Si Si O Si O Si O O O O Si O O O O Si Si O O O Si O O O O O Si O O O O Si O O O O Si O O Si Si Si O O O Si O O Si O O O O O O Si Si O O O O O Si Si Si Si O O O O O Hf O Hf O Hf O O O O Hf O O O Hf O O O Hf Hf O O O O O Hf O O O Hf O O O O O Hf Hf Hf Hf Hf Hf O O Hf O O O O Hf Hf O Hf O O Hf O Hf O O O O Hf Hf Hf O O O O O O O O Sr O Sn Sn Sn O Sn Sr O O Sr O Sr O O O", "tags": "11000111100000111010100001100110101010001001010000001100100111111111110012121112111122121221121111122122122212211212212221221212222211112212121111111111111111111111", "positions_angstrom": [[4.049, 1.3, 17.544], [9.918, 1.067, 11.424], [5.775, 4.204, 5.554], [0.482, 7.724, 6.197], [7.397, 4.171, 7.564], [3.015, 3.462, 9.877], [5.67, 0.242, 10.494], [2.165, 0.064, 12.174], [4.263, 3.648, 12.108], [7.151, 4.893, 6.117], [1.87, 5.605, 8.432], [2.647, 4.184, 8.443], [4.549, 8.046, 6.455], [10.038, 4.964, 7.428], [7.114, 2.746, 9.623], [0.921, 6.45, 12.245], [5.679, 6.965, 9.923], [0.224, 9.252, 5.653], [7.097, 7.846, 9.977], [6.677, 8.81, 7.568], [9.981, 2.582, 12.06], [1.114, 0.074, 6.105], [10.056, 5.0, 5.797], [2.691, 8.866, 8.358], [0.391, 0.531, 7.473], [10.173, 6.076, 9.973], [10.197, 1.342, 16.589], [0.072, 7.45, 7.772], [1.223, 1.496, 5.324], [9.317, 8.054, 11.723], [4.562, 3.805, 17.289], [8.544, 4.627, 5.293], [3.743, 2.561, 11.027], [0.797, 4.043, 5.317], [6.454, 9.965, 16.878], [3.434, 2.932, 5.608], [6.971, 10.438, 9.6], [5.918, 7.465, 7.086], [4.088, 4.281, 7.707], [10.306, 6.548, 5.315], [2.853, 10.103, 13.532], [8.363, 1.619, 7.658], [0.286, 5.98, 8.453], [5.513, 5.812, 11.062], [2.669, 10.062, 6.158], [1.801, 5.736, 13.41], [9.507, 0.617, 8.281], [7.537, 9.067, 8.913], [5.611, 6.534, 8.378], [2.092, 7.518, 6.145], [8.942, 9.605, 8.386], [4.738, 3.371, 6.511], [0.556, 0.176, 12.159], [9.97, 1.093, 9.802], [7.131, 2.637, 8.048], [1.788, 3.089, 7.57], [0.517, 1.051, 17.998], [5.706, 2.26, 7.281], [6.842, 6.506, 6.149], [4.345, 7.839, 10.274], [5.168, 1.737, 10.903], [9.921, 6.556, 11.54], [3.415, 9.093, 9.765], [4.423, 10.309, 9.548], [2.489, 9.376, 11.049], [1.375, 4.213, 13.655], [8.912, 5.473, 12.316], [2.679, 1.507, 11.598], [5.188, 2.329, 16.996], [4.853, 5.098, 12.405], [1.808, 2.898, 5.933], [3.081, 8.616, 6.793], [10.474, 6.216, 17.331], [1.996, 9.105, 23.703], [8.984, 2.714, 19.919], [5.496, 9.103, 23.699], [4.994, 8.14, 15.383], [0.39, 6.44, 19.471], [9.346, 4.723, 15.082], [3.747, 2.706, 23.265], [0.205, 4.11, 18.597], [3.834, 7.546, 19.609], [9.093, 7.662, 14.892], [5.164, 2.751, 19.715], [3.749, 4.175, 21.874], [7.248, 4.174, 21.883], [7.48, 1.129, 15.631], [2.005, 6.662, 23.648], [3.811, 6.225, 18.171], [0.246, 4.178, 21.887], [7.246, 2.701, 23.27], [5.811, 8.037, 19.761], [1.869, 7.894, 19.868], [8.996, 6.661, 23.655], [3.877, 4.324, 19.216], [0.447, 2.391, 19.606], [5.536, 1.927, 15.463], [0.623, 1.881, 15.35], [2.146, 5.367, 20.078], [2.0, 3.854, 23.695], [7.25, 1.449, 21.684], [6.825, 9.507, 18.774], [3.755, 6.703, 21.689], [0.239, 1.452, 21.689], [9.207, 0.128, 16.253], [5.499, 5.292, 22.171], [0.244, 9.424, 21.89], [7.249, 6.702, 21.693], [6.958, 6.212, 15.726], [3.745, 9.423, 21.883], [8.994, 3.852, 23.703], [9.226, 4.519, 17.262], [3.748, 1.06, 19.514], [3.748, 7.954, 23.276], [1.231, 9.422, 18.686], [0.246, 7.957, 23.283], [8.996, 5.293, 22.179], [1.835, 0.359, 20.082], [5.498, 1.409, 23.635], [7.246, 7.954, 23.279], [3.745, 1.448, 21.684], [8.199, 0.186, 19.549], [7.248, 9.421, 21.885], [5.498, 6.659, 23.649], [6.934, 8.29, 15.73], [0.245, 2.705, 23.273], [7.473, 7.759, 17.88], [5.497, 0.037, 22.166], [0.248, 6.704, 21.698], [8.994, 9.105, 23.707], [1.995, 0.041, 22.172], [5.494, 3.851, 23.696], [7.174, 6.365, 19.393], [7.528, 4.848, 18.141], [9.122, 2.557, 16.85], [9.027, 5.85, 20.078], [1.995, 1.413, 23.64], [8.995, 0.041, 22.173], [7.191, 2.012, 19.658], [1.999, 5.294, 22.173], [5.591, 0.239, 19.995], [8.992, 1.41, 23.646], [10.173, 8.292, 18.951], [5.44, 5.427, 20.074], [5.928, 9.849, 11.84], [6.678, 1.977, 17.648], [7.306, 9.968, 14.421], [1.393, 8.931, 16.684], [4.561, 5.764, 15.862], [2.512, 2.782, 19.471], [0.29, 7.514, 15.875], [7.948, 5.944, 14.046], [7.836, 9.216, 12.577], [3.51, 5.899, 13.042], [10.187, 3.107, 14.035], [3.58, 10.037, 15.973], [8.299, 2.3, 14.235], [6.92, 7.625, 13.382], [7.393, 3.021, 11.832], [1.761, 6.657, 14.767], [4.401, 8.344, 12.993], [6.086, 4.934, 13.426], [8.484, 0.45, 11.889], [3.468, 9.403, 18.642]]}, "structure_after_r2SCAN": {"cell_angstrom": [10.5, 10.5, 29.0], "elements": "O Si O Si O O Si Si O Si O Si O O O O Si O O O O Si Si O O O Si O O O O O Si O O O O Si O O O O Si O O Si Si Si O O O Si O O Si O O O O O O Si Si O O O O O Si Si Si Si O O O O O Hf O Hf O Hf O O O O Hf O O O Hf O O O Hf Hf O O O O O Hf O O O Hf O O O O O Hf Hf Hf Hf Hf Hf O O Hf O O O O Hf Hf O Hf O O Hf O Hf O O O O Hf Hf Hf O O O O O O O O Sr O Sn Sn Sn O Sn Sr O O Sr O Sr O O O", "tags": "11000111100000111010100001100110101010001001010000001100100111111111110012121112111122121221121111122122122212211212212221221212222211112212121111111111111111111111", "positions_angstrom": [[3.962, 1.736, 17.223], [9.891, 1.241, 11.359], [5.775, 4.204, 5.554], [0.482, 7.724, 6.197], [7.397, 4.171, 7.564], [2.978, 3.566, 9.907], [5.668, 0.401, 10.392], [2.096, 0.202, 12.131], [4.236, 3.762, 12.142], [7.151, 4.893, 6.117], [1.87, 5.605, 8.432], [2.647, 4.184, 8.443], [4.549, 8.046, 6.455], [10.038, 4.964, 7.428], [7.089, 2.703, 9.616], [0.868, 6.744, 12.104], [5.656, 7.028, 9.899], [0.224, 9.252, 5.653], [7.083, 7.868, 9.973], [6.677, 8.81, 7.568], [9.972, 2.783, 11.901], [1.114, 0.074, 6.105], [10.056, 5.0, 5.797], [2.691, 8.866, 8.358], [0.391, 0.531, 7.473], [10.114, 6.122, 9.926], [10.117, 1.715, 16.337], [0.072, 7.45, 7.772], [1.223, 1.496, 5.324], [9.25, 8.262, 11.533], [4.496, 4.203, 16.957], [8.544, 4.627, 5.293], [3.7, 2.681, 11.058], [0.797, 4.043, 5.317], [6.397, 10.348, 16.675], [3.434, 2.932, 5.608], [6.964, 10.464, 9.54], [5.918, 7.465, 7.086], [4.088, 4.281, 7.707], [10.306, 6.548, 5.315], [2.776, 10.224, 13.479], [8.363, 1.619, 7.658], [0.286, 5.98, 8.453], [5.462, 5.842, 10.983], [2.669, 10.062, 6.158], [1.746, 6.017, 13.254], [9.507, 0.617, 8.281], [7.537, 9.067, 8.913], [5.611, 6.534, 8.378], [2.092, 7.518, 6.145], [8.942, 9.605, 8.386], [4.738, 3.371, 6.511], [0.49, 0.316, 12.122], [9.994, 1.156, 9.753], [7.131, 2.637, 8.048], [1.788, 3.089, 7.57], [0.456, 1.452, 17.724], [5.706, 2.26, 7.281], [6.842, 6.506, 6.149], [4.368, 7.966, 10.255], [5.098, 1.863, 10.851], [9.861, 6.762, 11.422], [3.429, 9.214, 9.727], [4.42, 10.433, 9.451], [2.497, 9.544, 10.996], [1.315, 4.498, 13.467], [8.86, 5.69, 12.213], [2.615, 1.659, 11.623], [5.109, 2.73, 16.649], [4.778, 5.245, 12.358], [1.808, 2.898, 5.933], [3.081, 8.616, 6.793], [10.33, 6.658, 17.049], [1.925, 9.594, 23.361], [8.944, 3.225, 19.608], [5.425, 9.591, 23.357], [5.007, 8.458, 15.22], [0.316, 6.916, 19.149], [9.307, 5.048, 14.884], [3.676, 3.194, 22.923], [0.174, 4.543, 18.266], [3.761, 7.97, 19.284], [9.055, 8.024, 14.602], [5.096, 3.212, 19.384], [3.678, 4.664, 21.532], [7.178, 4.662, 21.541], [7.401, 1.469, 15.406], [1.934, 7.15, 23.305], [3.739, 6.665, 17.827], [0.175, 4.666, 21.544], [7.175, 3.189, 22.927], [5.73, 8.48, 19.439], [1.8, 8.349, 19.536], [8.925, 7.15, 23.312], [3.801, 4.761, 18.878], [0.401, 2.836, 19.293], [5.462, 2.266, 15.134], [0.548, 2.217, 15.101], [2.096, 5.843, 19.736], [1.929, 4.342, 23.353], [7.179, 1.937, 21.341], [6.83, 9.947, 18.558], [3.684, 7.192, 21.347], [0.168, 1.94, 21.346], [9.136, 0.487, 16.028], [5.428, 5.781, 21.829], [0.173, 9.912, 21.547], [7.178, 7.19, 21.35], [6.994, 6.532, 15.624], [3.674, 9.912, 21.54], [8.923, 4.341, 23.361], [9.121, 4.908, 17.041], [3.69, 1.499, 19.186], [3.677, 8.443, 22.934], [1.16, 9.879, 18.373], [0.175, 8.445, 22.94], [8.925, 5.782, 21.837], [1.775, 0.823, 19.762], [5.427, 1.898, 23.293], [7.176, 8.442, 22.937], [3.674, 1.937, 21.341], [8.177, 0.698, 19.282], [7.178, 9.909, 21.542], [5.427, 7.148, 23.306], [6.93, 8.623, 15.58], [0.174, 3.194, 22.931], [7.476, 8.172, 17.652], [5.426, 0.526, 21.824], [0.178, 7.192, 21.355], [8.923, 9.593, 23.365], [1.924, 0.529, 21.83], [5.423, 4.34, 23.354], [7.095, 6.772, 19.103], [7.411, 5.138, 17.986], [9.058, 2.935, 16.627], [8.964, 6.302, 19.744], [1.924, 1.902, 23.298], [8.924, 0.529, 21.83], [7.15, 2.547, 19.322], [1.928, 5.782, 21.831], [5.542, 0.698, 19.664], [8.922, 1.899, 23.304], [10.094, 8.765, 18.641], [5.324, 5.906, 19.749], [5.905, 10.044, 11.758], [6.595, 2.39, 17.315], [7.266, 10.255, 14.251], [1.336, 9.325, 16.39], [4.507, 6.131, 15.597], [2.45, 3.23, 19.134], [0.246, 7.913, 15.594], [7.884, 6.225, 13.903], [7.81, 9.433, 12.455], [3.445, 6.108, 12.897], [10.123, 3.444, 13.821], [3.61, 10.356, 15.788], [8.236, 2.651, 14.03], [6.854, 7.855, 13.212], [7.301, 3.233, 11.778], [1.723, 6.954, 14.594], [4.366, 8.555, 12.871], [5.994, 5.2, 13.406], [8.441, 0.681, 11.824], [3.395, 9.858, 18.335]]}, "run_times": ["melt and quench of 2 cells with the learned potential PET-MAD, 64 runs (164 atoms): 2,154 to 6,388 s each on 4 vCPUs (AMD EPYC, Intel Xeon).", "r²SCAN relaxation, 127 runs (164 atoms): 113 to 1,072 s each on 16 vCPUs (AMD EPYC, Intel Xeon).", "HSE06 single point, 3 runs (164 atoms): 432 to 1,224 s each on 16 vCPUs (AMD EPYC, Intel Xeon)."]}